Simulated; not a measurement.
{"formula": "NaTlNpS3", "space_group": "P2_1/m", "property": "refractive index and optical absorption", "method": {"name": "r²SCAN+rVV10 by independent particles, moved to HSE06's gap, without excitons, local fields, phonons or spin–orbit coupling", "program": "dft", "known_error": "We have no test on magnets, and in our tests on 54 other crystals with direct gaps over 1.2 eV, it missed the refractive index measured below the gap by 3% on average."}, "notes": ["Spin–orbit coupling, which is left out, splits a partly filled f shell, and may change the gap and this spectrum markedly.", "The onsets share the error of HSE06's gap. We have no test on such magnets, and in our tests on four magnetic dioxides of actinides HSE06 missed the measured gap by 0.3 eV on average.", "The remaining notes are on the crystal's structure and ground state.", "A partly filled 5f shell has several states in r²SCAN, and a calculation can end in one that is up to 0.1 eV per atom above the lowest, with another gap and another ranking of the magnetic orders.", "The ground state's moments on neptunium are the spins alone, without the orbital moments that spin–orbit coupling brings. The real moments on neptunium, and their order, may be quite different, or they may vanish.", "r²SCAN puts the filled 5f levels of neptunium too high and the empty ones too low, so the real gap may be much wider than r²SCAN's.", "r²SCAN+rVV10 can choose the wrong magnetic order, or give one to a crystal that really has none."], "caution": "Some of these results are doubtful; see the notes after them.", "structure": {"cell": {"a": 7.697, "b": 4.044, "c": 9.656, "beta": 93.93}, "sites": [["Na", "2e", 0.2357, 0.25, 0.4865], ["Tl", "2e", 0.9446, 0.25, 0.8362], ["Np", "2e", 0.5766, 0.25, 0.1858], ["S", "2e", 0.3124, 0.25, 0.9796], ["S", "2e", 0.5657, 0.25, 0.6747], ["S", "2e", 0.875, 0.25, 0.3323]], "relaxed_in": "r²SCAN+rVV10", "starting_structure": "a calculated one from the Alexandria database"}, "values": {"refractive_index_at_long_wavelengths": 2.53, "electronic_permittivity": 6.41, "refractive_index_at_589_nm": 2.89, "refractive_index_at_589_nm_by_polarisation": {"at 21° from c": 2.76, "at 25° from a": 2.89, "along b": 3.0}, "birefringence_at_long_wavelengths": 0.099, "birefringence_at_589_nm": 0.232, "abbe_number": null, "onset_of_direct_absorption_at_1_per_μm_eV": 2.07, "onset_above_band_gap_eV": 0.36, "onset_of_direct_absorption_at_10_per_μm_eV": 2.39, "direct_absorption_at_589_nm_per_μm": 1.8, "efficiency_of_an_ideal_solar_cell_0.5_μm_thick_by_direct_absorption_percent": 18.8}, "ground_state": {"method": "r²SCAN+rVV10", "program": "dft", "energy_above_hull_meV_per_atom": 38, "magnetic_order": "antiferromagnetic", "kind_of_order_is_decided_in_this_method": false}, "notes_on_the_results": {"notes": ["Every transition is moved up by 0.98 eV, which makes the least direct gap 1.85 eV, as in HSE06. The band gap in HSE06 is 1.71 eV, and without phonons nothing is absorbed between the two.", "The transition across r²SCAN+rVV10's least direct gap is forbidden or nearly so: its Kane energy 2|p|²/m is under 0.01 eV. The first transition at that point whose mean Kane energy is 1 eV or more lies 2.32 eV higher.", "The polarisations' onsets lie close together: their spread, from where one reaches 1 per μm to where all do, is 0.04 eV.", "Up to 9 eV, the mean ε₂, smoothed by 0.1 eV, has peaks of 1.7 at 2.4 eV and 9.1 at 6.4 eV.", "Light of 589 nm lies above the direct gap, so the index there is the real part of a complex one, which we haven't tested and which can change fast with the wavelength. The mean index rises by 0.0092 from 656 to 486 nm, for an Abbe number of 206.2, which doesn't count, since the crystal absorbs at or near those wavelengths.", "Sunlight (AM1.5G) offers 22.1 mA/cm² above the band gap of 1.71 eV, of which a film 500 nm thick on a mirror, with no reflection at its front, absorbs 14.6 by direct transitions. With only the radiative loss of a perfect absorber with that gap, a film's efficiency would be 18.8%. That is as uncertain as the absorption near the edge.", "The shift exceeds the gap that it corrects, so the strength of the absorption near the edge is uncertain. Where that absorption is strong, the index is uncertain too, even at long wavelengths. In a magnet one shift for all transitions is crude, and those within an ion's own shell, which colour many such crystals, are missing. With Tl and Np, spin–orbit coupling could lower the edge by anything from almost nothing to about 1.2 eV, and no value from this spectrum is corrected for that. If p, d or f levels of Tl and Np form a band edge, spin–orbit coupling mixes them, which can brighten a weak or forbidden transition, though not one that parity forbids. r²SCAN+rVV10 misplaces the f levels of Np, so the transitions from or to them are unreliable.", "The remaining notes are on the crystal's structure and ground state.", "The magnetic order is undecided, since the lowest states are too close to rank with confidence."]}, "run_times": {"this_property": ["HSE06 single point with band energies, with its SCF unconverged (24 atoms, 15 k-points, bands at 12 k-points, spin-polarised): 59 s on 16 vCPUs (AMD EPYC).", "HSE06 single point with band energies (24 atoms, 15 k-points, bands at 12 k-points, spin-polarised): 53 min on 16 vCPUs (Intel Xeon).", "HSE06 single point with band energies (24 atoms, 15 k-points, bands at 12 k-points, spin-polarised): 18 min on 32 vCPUs (Intel Xeon).", "PBEsol+U single point, 2 runs (24 atoms, 6 k-points, spin-polarised): 24 to 61 s each on 4 vCPUs (Intel Xeon).", "PBEsol+U search for the lowest filling of the orbitals (24 atoms, 6 k-points, spin-polarised, light settings): 7.8 min on 4 vCPUs (Intel Xeon).", "r²SCAN+rVV10 single point with independent-particle optics, 2 runs (24 atoms, 80 k-points, spin-polarised): 74 s (1 k-point for the optics, 84 empty bands) and 48 min (157 empty bands, k·p interpolation between the k-points) on 16 vCPUs.", "Together these used 37 vCPU-hours."]}}